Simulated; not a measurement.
{"formula": "InAt", "space_group": "Cmcm", "property": "refractive index and optical absorption", "method": {"name": "r²SCAN+rVV10 by independent particles, moved to HSE06's gap, without excitons, local fields, phonons or spin–orbit coupling", "program": "dft", "known_error": "In our tests on 54 crystals with direct gaps over 1.2 eV, it missed the refractive index measured below the gap by 3% on average, while Abbe numbers were about a quarter too high, and absorption near the edge was often only half the measured."}, "notes": ["If p, d or f levels of At form a band edge, spin–orbit coupling mixes them, which can shrink the spread between polarisations.", "The onsets share the error of HSE06's gap. We have no test against measurement on compounds of Po or At, and in our tests on 56 of Tl, Pb or Bi, HSE06 without spin–orbit coupling missed the measured gap by 0.5 eV on average, and was usually too wide.", "Coordinates of k are in the reciprocal axes of the conventional cell.", "The remaining notes are on the crystal's structure and ground state.", "Nearly all the compounds of At from which the hull is built are copies of like elements' compounds, so a missing competing phase is likelier than usual.", "Spin–orbit coupling, left out unless a result names it, is strong in At. In our r²SCAN tests it raised four astatides' formation energies by 0.2 eV per At atom, lowered KAtF₄'s by as much, and narrowed the astatides' gaps by up to 0.9 eV.", "The ground state's two gaps alone don't show whether spin–orbit coupling has inverted the bands.", "With spin–orbit coupling a gap in r²SCAN+rVV10 is usually too narrow, unless the bands are inverted, so it needn't be nearer the real one than the gap without."], "caution": "Some of these results are doubtful; see the notes after them.", "values": {"refractive_index_at_long_wavelengths": 3.33, "electronic_permittivity": 11.1, "refractive_index_at_589_nm": 4.5, "refractive_index_at_589_nm_by_polarisation": {"along a": 4.29, "along b": 4.42, "along c": 4.8}, "birefringence_at_long_wavelengths": 0.249, "birefringence_at_589_nm": 0.512, "abbe_number": null, "onset_of_direct_absorption_at_1_per_μm_eV": 1.15, "onset_above_band_gap_eV": 0.15, "onset_of_direct_absorption_at_10_per_μm_eV": 2.01, "direct_absorption_at_589_nm_per_μm": 14, "efficiency_of_an_ideal_solar_cell_0.5_μm_thick_by_direct_absorption_percent": 26.3}, "structure": {"cell": {"a": 4.922, "b": 12.858, "c": 4.781}, "sites": [["In", "4c", 0, 0.097, 0.25], ["At", "4c", 0, 0.3539, 0.25]], "relaxed_in": "r²SCAN+rVV10", "starting_structure": "a guess, made by putting other elements into another crystal's structure, with its cell estimated from like compounds, by learned potentials and a fit to DFT's volumes"}, "ground_state": {"method": "r²SCAN+rVV10", "program": "dft", "energy_above_hull_meV_per_atom": 0, "magnetic_order": "none"}, "notes_on_the_results": {"notes": ["Every transition is moved up by 0.14 eV, which makes the least direct gap 1.09 eV, as in HSE06. The band gap in HSE06 is 1.01 eV, and without phonons nothing is absorbed between the two.", "The transition across r²SCAN+rVV10's least direct gap, at a point near k = (0, 1, 0.31), is allowed: its Kane energy 2|p|²/m is 2.80 eV, as a mean over polarisations (0.00 along a, 0.00 along b and 8.4 along c).", "Some polarisation reaches 1 per μm at 1.10 eV, and at 1.78 eV all of them do, a spread of 0.69 eV. By axis, it is first reached at 1.70 eV along a, 1.78 eV along b and 1.10 eV along c.", "Up to 8 eV, the mean ε₂, smoothed by 0.1 eV, has peaks of 19 at 2.7 eV and 16 at 3.8 eV.", "Light of 589 nm lies above the direct gap, so the index there is the real part of a complex one, which we haven't tested and which can change fast with the wavelength. The mean index rises by 0.3957 from 656 to 486 nm, for an Abbe number of 8.9, which doesn't count, since the crystal absorbs at or near those wavelengths.", "Sunlight (AM1.5G) offers 47.7 mA/cm² above the band gap of 1.01 eV, of which a film 500 nm thick on a mirror, with no reflection at its front, absorbs 40.0 by direct transitions. With only the radiative loss of a perfect absorber with that gap, a film's efficiency would be 26.3%.", "Spin–orbit coupling, which is left out, narrows the least direct gap by 0.41 eV, and may move the onsets by as much. A solar cell's efficiency could be far from this one.", "Spin–orbit coupling may invert these bands, which would make this spectrum's edge false.", "The remaining notes are on the crystal's structure and ground state.", "At its size, the gap in r²SCAN+rVV10 is typically 20 to 40% too narrow, by our tests, and can be under half the real one."]}, "run_times": {"this_property": ["HSE06 single point with band energies (4 atoms, 162 k-points, bands at 7 k-points): 43 s on 16 vCPUs (Intel Xeon).", "r²SCAN+rVV10 single point with independent-particle optics, 2 runs (4 atoms, 120 k-points): 22 s (1 k-point for the optics, 8 empty bands) and 3.9 min (27 empty bands, k·p interpolation between the k-points) on 4 vCPUs (Intel Xeon).", "Together these used 29 vCPU-minutes."]}}